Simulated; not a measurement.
{"series": "Core levels of the products of the adsorption of Mo(NMe2)4 on amorphous SiO₂", "what_changes": "how the surface is ended", "about": "These values are gathered from the members' own records, and the series may have further members that aren't given here. A pair of members is compared in the methods that have both. The methods disagree on it if two put it in opposite orders, each by more than any stated margin, and it's otherwise too close to tell if one is within that margin. Signs are counted likewise. A percentage is null where the mean size is within the margin. Agreement between methods doesn't show that they're right.", "quantities": [{"quantity": "Mo 3d5/2 binding energy from the clean face's vacuum level, in eV", "methods_and_checks": ["Plane-wave PAW DFT in VASP 6.6.1, as the difference of total energies with and without a core hole, corrected on a surface for the hole's periodic images. Each functional takes the same structure, which r²SCAN+rVV10 in our DFT code relaxed, mostly from a learned potential's proposal. Each element's binding energies are tied to one measured line, so the functionals' agreement on their size shows little, and it's their changes between members that test them. The runs have a frozen core, and on our test molecules r²SCAN's 2p shifts of Al, Si, P and S were on average 6 to 7% larger than all-electron PySCF's, by up to 0.6 eV, and some metals' were off by as large a share or more. A small shift whose initial- and final-state parts nearly cancel can be off by a larger one. A member with unlike atoms of an element gives the sort that its note names. Unless the quantity names an element, that atom can be of another element from one member to the next, as the one that binds comes first. Outside metals each face has its own zero, its vacuum level, so a change of binding energy between faces includes that of their potentials, and spectra wouldn't show it as it stands. Members can differ in their site and coverage, and their own records have the known errors."], "members": [{"member": "amorphous SiO₂ with 4.1 F per nm²", "note": "3d5/2 of Mo in C8H24MoN4, bonded to 4 N, and to 2 O of the surface; its sort is unchecked against measurements", "r²SCAN": 234.12, "HSE06": 234.66, "PBEsol": 233.85}, {"member": "amorphous SiO₂ with 4.1 OH per nm²", "note": "3d5/2 of Mo in C8H25MoN4, bonded to 4 N, and to 2 O of the surface; its sort is unchecked against measurements", "r²SCAN": 233.84, "HSE06": 234.37, "PBEsol": 233.55}, {"member": "dried amorphous SiO₂, with strained, exposed Si and 1.4 free OH per nm²", "note": "3d5/2 of Mo in C6H18MoN3, bonded to 3 N, and to 3 O of the surface; its sort is unchecked against measurements", "r²SCAN": 234.18, "HSE06": 234.67, "PBEsol": 233.98}], "agreement": {"margin": 0.1, "all methods": {"on_each_member's_sign": {"agree": 3, "disagree": 0}, "on_each_pair's_order": {"agree": 2, "disagree": 0, "too_close_to_tell": 1}}, "HSE06 against r²SCAN": {"on_each_member's_sign": {"agree": 3, "disagree": 0}, "on_each_pair's_order": {"agree": 2, "disagree": 0, "too_close_to_tell": 1}, "mean_difference": 0.52, "mean_absolute_difference_as_percent_of_the_mean_size": 0.2, "mean_absolute_difference_in_changes_between_members_as_percent_of_their_mean_size": 14.7}, "PBEsol against r²SCAN": {"on_each_member's_sign": {"agree": 3, "disagree": 0}, "on_each_pair's_order": {"agree": 2, "disagree": 0, "too_close_to_tell": 1}, "mean_difference": -0.253, "mean_absolute_difference_as_percent_of_the_mean_size": 0.1, "mean_absolute_difference_in_changes_between_members_as_percent_of_their_mean_size": 26.5}}}, {"quantity": "shift from free Mo(NMe2)4's Mo bonded to 4 N, in eV", "methods_and_checks": ["Plane-wave PAW DFT in VASP 6.6.1, as the difference of total energies with and without a core hole, corrected on a surface for the hole's periodic images. Each functional takes the same structure, which r²SCAN+rVV10 in our DFT code relaxed, mostly from a learned potential's proposal. Each element's binding energies are tied to one measured line, so the functionals' agreement on their size shows little, and it's their changes between members that test them. The runs have a frozen core, and on our test molecules r²SCAN's 2p shifts of Al, Si, P and S were on average 6 to 7% larger than all-electron PySCF's, by up to 0.6 eV, and some metals' were off by as large a share or more. A small shift whose initial- and final-state parts nearly cancel can be off by a larger one. A member with unlike atoms of an element gives the sort that its note names. Unless the quantity names an element, that atom can be of another element from one member to the next, as the one that binds comes first. Outside metals each face has its own zero, its vacuum level, so a change of binding energy between faces includes that of their potentials, and spectra wouldn't show it as it stands. Members can differ in their site and coverage, and their own records have the known errors."], "members": [{"member": "amorphous SiO₂ with 4.1 F per nm²", "note": "3d5/2 of Mo in C8H24MoN4, bonded to 4 N, and to 2 O of the surface; counted from free Mo(NMe2)4's Mo bonded to 4 N; its sort is unchecked against measurements", "r²SCAN": 0.63, "PBEsol": 0.58}, {"member": "amorphous SiO₂ with 4.1 OH per nm²", "note": "3d5/2 of Mo in C8H25MoN4, bonded to 4 N, and to 2 O of the surface; counted from free Mo(NMe2)4's Mo bonded to 4 N; its sort is unchecked against measurements", "r²SCAN": 0.34, "HSE06": 0.35, "PBEsol": 0.27}, {"member": "dried amorphous SiO₂, with strained, exposed Si and 1.4 free OH per nm²", "note": "3d5/2 of Mo in C6H18MoN3, bonded to 3 N, and to 3 O of the surface; counted from free Mo(NMe2)4's Mo bonded to 4 N; its sort is unchecked against measurements", "r²SCAN": 0.68, "HSE06": 0.65, "PBEsol": 0.71}]}, {"quantity": "N 1s binding energy from the clean face's vacuum level, in eV", "methods_and_checks": ["Plane-wave PAW DFT in VASP 6.6.1, as the difference of total energies with and without a core hole, corrected on a surface for the hole's periodic images. Each functional takes the same structure, which r²SCAN+rVV10 in our DFT code relaxed, mostly from a learned potential's proposal. Each element's binding energies are tied to one measured line, so the functionals' agreement on their size shows little, and it's their changes between members that test them. The runs have a frozen core, and on our test molecules r²SCAN's 2p shifts of Al, Si, P and S were on average 6 to 7% larger than all-electron PySCF's, by up to 0.6 eV, and some metals' were off by as large a share or more. A small shift whose initial- and final-state parts nearly cancel can be off by a larger one. A member with unlike atoms of an element gives the sort that its note names. Unless the quantity names an element, that atom can be of another element from one member to the next, as the one that binds comes first. Outside metals each face has its own zero, its vacuum level, so a change of binding energy between faces includes that of their potentials, and spectra wouldn't show it as it stands. Members can differ in their site and coverage, and their own records have the known errors."], "members": [{"member": "amorphous SiO₂ with 4.1 F per nm²", "note": "1s of N in C8H24MoN4, bonded to 2 C and Mo, and to Si of the surface; its sort is unchecked against measurements", "r²SCAN": 405.03, "HSE06": 405.2, "PBEsol": 405.12}, {"member": "amorphous SiO₂ with 4.1 OH per nm²", "note": "1s of N in C8H25MoN4, bonded to H, 2 C and Mo; its sort is unchecked against measurements", "r²SCAN": 404.91, "HSE06": 404.99, "PBEsol": 404.94}, {"member": "dried amorphous SiO₂, with strained, exposed Si and 1.4 free OH per nm²", "note": "1s of N in C2H6N, bonded to 2 C, and to Si of the surface; its sort is unchecked against measurements", "r²SCAN": 404.11, "HSE06": 404.15, "PBEsol": 404.26}], "agreement": {"margin": 0.1, "all methods": {"on_each_member's_sign": {"agree": 3, "disagree": 0}, "on_each_pair's_order": {"agree": 3, "disagree": 0}}, "HSE06 against r²SCAN": {"on_each_member's_sign": {"agree": 3, "disagree": 0}, "on_each_pair's_order": {"agree": 3, "disagree": 0}, "mean_difference": 0.0967, "mean_absolute_difference_as_percent_of_the_mean_size": 0.0, "mean_absolute_difference_in_changes_between_members_as_percent_of_their_mean_size": 14.1}, "PBEsol against r²SCAN": {"on_each_member's_sign": {"agree": 3, "disagree": 0}, "on_each_pair's_order": {"agree": 3, "disagree": 0}, "mean_difference": 0.09, "mean_absolute_difference_as_percent_of_the_mean_size": 0.0, "mean_absolute_difference_in_changes_between_members_as_percent_of_their_mean_size": 13.0}}}, {"quantity": "shift from free Mo(NMe2)4's N bonded to 2 C and Mo, in eV", "methods_and_checks": ["Plane-wave PAW DFT in VASP 6.6.1, as the difference of total energies with and without a core hole, corrected on a surface for the hole's periodic images. Each functional takes the same structure, which r²SCAN+rVV10 in our DFT code relaxed, mostly from a learned potential's proposal. Each element's binding energies are tied to one measured line, so the functionals' agreement on their size shows little, and it's their changes between members that test them. The runs have a frozen core, and on our test molecules r²SCAN's 2p shifts of Al, Si, P and S were on average 6 to 7% larger than all-electron PySCF's, by up to 0.6 eV, and some metals' were off by as large a share or more. A small shift whose initial- and final-state parts nearly cancel can be off by a larger one. A member with unlike atoms of an element gives the sort that its note names. Unless the quantity names an element, that atom can be of another element from one member to the next, as the one that binds comes first. Outside metals each face has its own zero, its vacuum level, so a change of binding energy between faces includes that of their potentials, and spectra wouldn't show it as it stands. Members can differ in their site and coverage, and their own records have the known errors."], "members": [{"member": "amorphous SiO₂ with 4.1 F per nm²", "note": "1s of N in C8H24MoN4, bonded to 2 C and Mo, and to Si of the surface; counted from free Mo(NMe2)4's N bonded to 2 C and Mo; its sort is unchecked against measurements", "r²SCAN": 1.96, "HSE06": 2.05, "PBEsol": 1.86}, {"member": "amorphous SiO₂ with 4.1 OH per nm²", "note": "1s of N in C8H25MoN4, bonded to H, 2 C and Mo; counted from free Mo(NMe2)4's N bonded to 2 C and Mo; its sort is unchecked against measurements", "r²SCAN": 1.84, "HSE06": 1.85, "PBEsol": 1.68}, {"member": "dried amorphous SiO₂, with strained, exposed Si and 1.4 free OH per nm²", "note": "1s of N in C2H6N, bonded to 2 C, and to Si of the surface; counted from free Mo(NMe2)4's N bonded to 2 C and Mo; its sort is unchecked against measurements", "r²SCAN": 1.04, "HSE06": 1.01, "PBEsol": 1.0}], "agreement": {"margin": 0.1, "all methods": {"on_each_member's_sign": {"agree": 3, "disagree": 0}, "on_each_pair's_order": {"agree": 3, "disagree": 0}}, "HSE06 against r²SCAN": {"on_each_member's_sign": {"agree": 3, "disagree": 0}, "on_each_pair's_order": {"agree": 3, "disagree": 0}, "mean_difference": 0.0233, "mean_absolute_difference_as_percent_of_the_mean_size": 2.7, "mean_absolute_difference_in_changes_between_members_as_percent_of_their_mean_size": 13.0}, "PBEsol against r²SCAN": {"on_each_member's_sign": {"agree": 3, "disagree": 0}, "on_each_pair's_order": {"agree": 3, "disagree": 0}, "mean_difference": -0.1, "mean_absolute_difference_as_percent_of_the_mean_size": 6.2, "mean_absolute_difference_in_changes_between_members_as_percent_of_their_mean_size": 13.0}}}, {"quantity": "C 1s binding energy from the clean face's vacuum level, in eV", "methods_and_checks": ["Plane-wave PAW DFT in VASP 6.6.1, as the difference of total energies with and without a core hole, corrected on a surface for the hole's periodic images. Each functional takes the same structure, which r²SCAN+rVV10 in our DFT code relaxed, mostly from a learned potential's proposal. Each element's binding energies are tied to one measured line, so the functionals' agreement on their size shows little, and it's their changes between members that test them. The runs have a frozen core, and on our test molecules r²SCAN's 2p shifts of Al, Si, P and S were on average 6 to 7% larger than all-electron PySCF's, by up to 0.6 eV, and some metals' were off by as large a share or more. A small shift whose initial- and final-state parts nearly cancel can be off by a larger one. A member with unlike atoms of an element gives the sort that its note names. Unless the quantity names an element, that atom can be of another element from one member to the next, as the one that binds comes first. Outside metals each face has its own zero, its vacuum level, so a change of binding energy between faces includes that of their potentials, and spectra wouldn't show it as it stands. Members can differ in their site and coverage, and their own records have the known errors."], "members": [{"member": "amorphous SiO₂ with 4.1 F per nm²", "note": "1s of C in C8H24MoN4, bonded to 3 H and N; its sort is unchecked against measurements", "r²SCAN": 290.59, "HSE06": 290.63, "PBEsol": 290.57}, {"member": "amorphous SiO₂ with 4.1 OH per nm²", "note": "1s of C in C8H25MoN4, bonded to 3 H and N; its sort is unchecked against measurements", "r²SCAN": 290.32, "HSE06": 290.34, "PBEsol": 290.28}, {"member": "dried amorphous SiO₂, with strained, exposed Si and 1.4 free OH per nm²", "note": "1s of C in C2H6N, bonded to 3 H and N; its sort is unchecked against measurements", "r²SCAN": 290.96, "HSE06": 290.97, "PBEsol": 290.94}], "agreement": {"margin": 0.1, "all methods": {"on_each_member's_sign": {"agree": 3, "disagree": 0}, "on_each_pair's_order": {"agree": 3, "disagree": 0}}, "HSE06 against r²SCAN": {"on_each_member's_sign": {"agree": 3, "disagree": 0}, "on_each_pair's_order": {"agree": 3, "disagree": 0}, "mean_difference": 0.0233, "mean_absolute_difference_as_percent_of_the_mean_size": 0.0, "mean_absolute_difference_in_changes_between_members_as_percent_of_their_mean_size": 4.7}, "PBEsol against r²SCAN": {"on_each_member's_sign": {"agree": 3, "disagree": 0}, "on_each_pair's_order": {"agree": 3, "disagree": 0}, "mean_difference": -0.0267, "mean_absolute_difference_as_percent_of_the_mean_size": 0.0, "mean_absolute_difference_in_changes_between_members_as_percent_of_their_mean_size": 3.1}}}, {"quantity": "shift from free Mo(NMe2)4's C bonded to 3 H and N, in eV", "methods_and_checks": ["Plane-wave PAW DFT in VASP 6.6.1, as the difference of total energies with and without a core hole, corrected on a surface for the hole's periodic images. Each functional takes the same structure, which r²SCAN+rVV10 in our DFT code relaxed, mostly from a learned potential's proposal. Each element's binding energies are tied to one measured line, so the functionals' agreement on their size shows little, and it's their changes between members that test them. The runs have a frozen core, and on our test molecules r²SCAN's 2p shifts of Al, Si, P and S were on average 6 to 7% larger than all-electron PySCF's, by up to 0.6 eV, and some metals' were off by as large a share or more. A small shift whose initial- and final-state parts nearly cancel can be off by a larger one. A member with unlike atoms of an element gives the sort that its note names. Unless the quantity names an element, that atom can be of another element from one member to the next, as the one that binds comes first. Outside metals each face has its own zero, its vacuum level, so a change of binding energy between faces includes that of their potentials, and spectra wouldn't show it as it stands. Members can differ in their site and coverage, and their own records have the known errors."], "members": [{"member": "amorphous SiO₂ with 4.1 F per nm²", "note": "1s of C in C8H24MoN4, bonded to 3 H and N; counted from free Mo(NMe2)4's C bonded to 3 H and N; its sort is unchecked against measurements", "r²SCAN": 0.02, "HSE06": -0.01, "PBEsol": 0.03}, {"member": "amorphous SiO₂ with 4.1 OH per nm²", "note": "1s of C in C8H25MoN4, bonded to 3 H and N; counted from free Mo(NMe2)4's C bonded to 3 H and N; its sort is unchecked against measurements", "r²SCAN": -0.25, "HSE06": -0.3, "PBEsol": -0.26}, {"member": "dried amorphous SiO₂, with strained, exposed Si and 1.4 free OH per nm²", "note": "1s of C in C2H6N, bonded to 3 H and N; counted from free Mo(NMe2)4's C bonded to 3 H and N; its sort is unchecked against measurements", "r²SCAN": 0.39, "HSE06": 0.34, "PBEsol": 0.39}], "agreement": {"margin": 0.1, "all methods": {"on_each_member's_sign": {"agree": 2, "disagree": 0, "too_close_to_tell": 1}, "on_each_pair's_order": {"agree": 3, "disagree": 0}}, "HSE06 against r²SCAN": {"on_each_member's_sign": {"agree": 2, "disagree": 0, "too_close_to_tell": 1}, "on_each_pair's_order": {"agree": 3, "disagree": 0}, "mean_difference": -0.0433, "mean_absolute_difference_as_percent_of_the_mean_size": 19.7, "mean_absolute_difference_in_changes_between_members_as_percent_of_their_mean_size": 3.1}, "PBEsol against r²SCAN": {"on_each_member's_sign": {"agree": 2, "disagree": 0, "too_close_to_tell": 1}, "on_each_pair's_order": {"agree": 3, "disagree": 0}, "mean_difference": 0.0, "mean_absolute_difference_as_percent_of_the_mean_size": 3.0, "mean_absolute_difference_in_changes_between_members_as_percent_of_their_mean_size": 3.1}}}, {"quantity": "shift from the substrate's own line, of a surface atom that the species has changed, in eV", "methods_and_checks": ["Plane-wave PAW DFT in VASP 6.6.1, as the difference of total energies with and without a core hole, corrected on a surface for the hole's periodic images. Each functional takes the same structure, which r²SCAN+rVV10 in our DFT code relaxed, mostly from a learned potential's proposal. Each element's binding energies are tied to one measured line, so the functionals' agreement on their size shows little, and it's their changes between members that test them. The runs have a frozen core, and on our test molecules r²SCAN's 2p shifts of Al, Si, P and S were on average 6 to 7% larger than all-electron PySCF's, by up to 0.6 eV, and some metals' were off by as large a share or more. A small shift whose initial- and final-state parts nearly cancel can be off by a larger one. A member with unlike atoms of an element gives the sort that its note names. Unless the quantity names an element, that atom can be of another element from one member to the next, as the one that binds comes first. Outside metals each face has its own zero, its vacuum level, so a change of binding energy between faces includes that of their potentials, and spectra wouldn't show it as it stands. Members can differ in their site and coverage, and their own records have the known errors."], "members": [{"member": "amorphous SiO₂ with 4.1 F per nm²", "note": "2p3/2 of surface Si bonded to 3 O, and to N of the species; its sort is unchecked against measurements", "r²SCAN": -0.49, "HSE06": -0.4, "PBEsol": -0.54}, {"member": "amorphous SiO₂ with 4.1 OH per nm²", "note": "1s of surface O bonded to Si, and to Mo of the species; its sort is unchecked against measurements", "r²SCAN": -2.21, "HSE06": -2.19, "PBEsol": -2.07}, {"member": "dried amorphous SiO₂, with strained, exposed Si and 1.4 free OH per nm²", "note": "2p3/2 of surface Si bonded to 3 O, and to N of the species; its own record has a doubt; its sort is unchecked against measurements. Its energy was slow to settle, probably as electrons drifted into a level that the hole pulls down, so every functional's value may include some or all of that transfer.", "HSE06": -0.57, "PBEsol": -0.66}]}]}